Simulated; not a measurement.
{"formula": "CdZnTe2", "space_group": "P-4m2", "property": "point defect", "of": {"defect": "F on Te's site"}, "method": {"name": "HSE06 supercell at one k-point, with the atoms held where r²SCAN+rVV10 left them after a search in PBEsol, and corrected for its size", "program": "VASP 6.6.1, with our DFT code for the band gap and the permittivities, and pydefect 0.10.1 for the correction", "known_error": "Twenty donors' levels were 0.13 eV from measured ones on average, but the eight deeper than 0.1 eV were 0.3 off and the worst 1.2."}, "notes": ["Charges from +1 to −3 were calculated, in a supercell of 48 atoms whose images lie 11.8 Å apart. There, at one mean-value k-point, away from Γ, VASP relaxed 17 defect structures with PBEsol, and then, with r²SCAN+rVV10, the best at each charge that the defect held. A relaxation stops, often at its first step in the second functional, once it is predicted to gain under 4 meV more in the first or 8 meV in the second, and that gain is counted. One that runs out of steps may have up to 50 meV left. The size correction (after Kumagai and Oba) uses a static permittivity of 10.4 to 10.6 by axis.", "Only the nearest neighbours are listed, so longer bonds may be left out.", "The remaining notes are on the crystal's structure and ground state.", "The gap in r²SCAN+rVV10 is typically 20 to 30% too narrow, by our tests.", "With spin–orbit coupling a gap in r²SCAN+rVV10 is usually too narrow, so it needn't be nearer the real one than the gap without."], "structure": {"cell": {"a": 4.436, "c": 6.346}, "sites": [["Cd", "1a", 0, 0, 0], ["Zn", "1c", 0.5, 0.5, 0.5], ["Te", "2g", 0, 0.5, 0.2705]], "relaxed_in": "r²SCAN+rVV10", "starting_structure": "an ordered model of a disordered alloy, made by putting other elements into a structure from the Materials Project or the Crystallography Open Database and relaxing it with the learned potential PET-OMat"}, "values": {"host_band_gap_eV": 1.82, "stable_charges": [1, -1], "transition_levels": [{"charges": "+1/-1", "above_valence_band_eV": 1.19, "below_conduction_band_eV": 0.63}]}, "ground_state": {"method": "r²SCAN+rVV10", "program": "our DFT code", "energy_above_hull_meV_per_atom": 12, "magnetic_order": "none"}, "notes_on_the_results": {"notes": ["VASP then ran HSE06 on three of the defect's structures and on the perfect cell, with the atoms held. Those are the states that were stable in r²SCAN or might become so, and the hybrid hasn't tested any other charge. The valence-band top is the perfect cell's highest level, moved by r²SCAN's step from its k-point to the true top, and the gap of 1.8 eV is HSE06's by our DFT code. These values leave out spin–orbit coupling, which narrows the ground state's gap by 0.27 eV.", "As the Fermi level rises through the gap, the defect's charge goes from +1 to −1. (+1/−1) lies 1.19 eV above the valence-band top and 0.63 eV below the conduction-band bottom. It takes more than one electron at once (negative U), and there the charge 0 lies 0.39 eV higher.", "Counting from the valence-band top, the study from r²SCAN+rVV10's energies, in the same gap, has (+1/−1) at 1.02 eV.", "At a charge of +1, it has 1 Zn at 2.04 Å and 2 Cd at 2.51 to 2.54 Å, where Te had 2 Zn at 2.65 Å and 2 Cd at 2.80 Å, and lies 0.9 Å off the site, and one Zn atom has moved 0.7 Å away from the defect's site. At a charge of −1, it has 2 Zn at 2.02 Å, where Te had 2 Zn at 2.65 Å and 2 Cd at 2.80 Å, and lies 1.2 Å off the site, and 2 Cd atoms have moved 0.8 Å towards the defect's site.", "The remaining notes are on the crystal's structure and ground state.", "Another structure of this formula, one from the Materials Project in space group I-42d, lies 8 meV per atom below the crystal."]}, "run_times": {"this_property": ["Our DFT code, r²SCAN single point, 2 runs (4 atoms): 5 s (72 k-points) and 7 s (294 k-points) on 4 vCPUs (AMD EPYC).", "Our DFT code, r²SCAN single point with band energies, 3 runs (4 atoms): from 4 s (72 k-points, bands at 13 k-points) to 10 s (72 k-points, bands at 66 k-points) on 4 vCPUs (AMD EPYC), summing to 18 s.", "Our DFT code, HSE06 single point with band energies (4 atoms, 108 k-points, bands at 2 k-points): 22 s on 16 vCPUs (Intel Xeon).", "Our DFT code, r²SCAN DFPT Γ-point phonons, permittivity and Born charges with their ground state (4 atoms, 245 k-points, 700-point k-mesh for the density and further k-points of its own for the field's response): 1.8 min on 4 vCPUs (Intel Xeon Platinum 8375C).", "pydefect, finite-size charge corrections, 20 runs: 1 to 3 s each on 4 vCPUs, summing to 39 s.", "Its runs, timed or not, include those on the perfect crystal, and the semilocal search for the defect's structures."]}}